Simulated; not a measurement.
{"formula": "KGdFeO3", "space_group": "Cmcm", "property": "a calculation that gave no result", "of": {"calculation": "magnetocrystalline anisotropy", "settings": {"functional": "r2SCAN", "self-consistent": true}}, "method": {"name": "magnetocrystalline anisotropy, for the crystal as relaxed in r²SCAN+U (U = 2.5 eV on Fe)", "program": "dft"}, "notes": ["The remaining notes are on the crystal's structure and ground state.", "In our tests on oxides, the gap in r²SCAN with a U missed measured ones by 0.5 eV on average, and was about as often too wide as too narrow.", "r²SCAN+U can choose the wrong magnetic order, or give one to a crystal that really has none."], "caution": "The crystal's structure or ground state is in some doubt; see the notes after the results.", "structure": {"cell": {"a": 3.612, "b": 12.443, "c": 9.215}, "sites": [["K", "4c", 0, 0.3032, 0.25], ["Gd", "4a", 0, 0, 0], ["Fe", "4c", 0, 0.5798, 0.25], ["O", "4c", 0, 0.9798, 0.25], ["O", "8f", 0, 0.3881, 0.5496]], "relaxed_in": "r²SCAN+U (U = 2.5 eV on Fe)", "starting_structure": "a calculated one from the Open Quantum Materials Database"}, "ground_state": {"method": "r²SCAN+U", "program": "dft", "energy_above_hull_meV_per_atom": 166, "magnetic_order": "ferrimagnetic", "kind_of_order_is_decided_in_this_method": false}, "notes_on_the_results": {"notes": ["The anisotropy is not settled, since the spins' response to spin–orbit coupling comes out unstable. An unstable response may be the method's fault, or the calculated collinear order may be no minimum.", "The remaining notes are on the crystal's structure and ground state.", "The lowest calculated mixture of competing phases rests on the fitted energy of Fe, with which that metal's compounds are usually off by 0.1 eV for each of its atoms, and seldom by over 0.3. Alloys and other metal-rich compounds of Fe are left out in r²SCAN+U, and one of them might lower the mixture.", "The magnetic order is undecided, since the lowest states are too close to rank with confidence.", "The gap depends on the order: in r²SCAN+U and on the same k-points, another state, with opposed spins and no net moment, has a gap that is 0.22 eV wider."]}, "run_times": {"this_calculation": ["r²SCAN single point with force-theorem magnetic anisotropy, stopped by an error, 3 runs (12 atoms, 81 k-points, spin-polarised): 24 to 44 s each on 16 vCPUs (Intel Xeon), summing to 94 s."]}}